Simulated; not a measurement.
{"formula": "RbLiAg2Te2", "space_group": "C2/m", "property": "effective masses", "method": {"name": "r²SCAN+rVV10 without spin–orbit coupling or phonons, as the bare bands' conductivity masses, averaged over each edge's carriers at 300 K", "program": "The DFT code and BoltzTraP2 26.3.1", "known_error": "In our tests against HSE06 with spin–orbit coupling, r²SCAN's mean masses were 8% off for the electrons of 12 semiconductors and 13% off for the holes of nine, which were mostly too light."}, "notes": ["A carrier's mass is the harmonic mean over directions.", "The distance to the next band is the least at one k-point, among the states within 0.1 eV of the edge.", "Spin–orbit coupling on its heavy atoms can change the masses markedly.", "Coordinates of k are in the reciprocal axes of the conventional cell.", "The remaining notes are on the crystal's structure and ground state.", "r²SCAN+rVV10 puts Cu's and Ag's filled d levels too high, so such a compound's gap is typically 0.6 to 1.1 eV too narrow, and can close."], "structure": {"cell": {"a": 17.419, "b": 4.536, "c": 9.253, "beta": 113.21}, "sites": [["Rb", "4i", 0.1373, 0, 0.0382], ["Li", "4i", 0.3161, 0, 0.5396], ["Ag", "4i", 0.052, 0, 0.4072], ["Ag", "4i", 0.4153, 0, 0.3724], ["Te", "4i", 0.2014, 0, 0.6829], ["Te", "4i", 0.4765, 0, 0.7801]], "relaxed_in": "r²SCAN+rVV10", "starting_structure": "a calculated one, made by putting other elements into a structure from the Materials Project or the Crystallography Open Database and relaxing it with the learned potential PET-OMat"}, "values": {"electron_mass_mₑ": 0.28, "electron_masses_by_direction_mₑ": {"at 7° from the normal to the ab plane": 0.16, "at 7° from a": 0.32, "along b": 0.71}, "electron_density_of_states_mass_mₑ": 0.31, "effective_density_of_conduction_states_at_300_K_per_cm3": 4.3e+18, "conduction_bottom_at": "Γ", "distance_to_the_next_conduction_band_eV": 1.24, "hole_mass_mₑ": 0.56, "hole_masses_by_direction_mₑ": {"along b": 0.21, "at 21° from the normal to the ab plane": 2.1, "along [10−1]": 6.0}, "hole_density_of_states_mass_mₑ": 1.6, "effective_density_of_valence_states_at_300_K_per_cm3": 5.3e+19, "valence_top_at": "near k = (0.67, 0, −0.33)", "distance_to_the_next_valence_band_eV": 0.04}, "ground_state": {"method": "r²SCAN+rVV10", "program": "dft", "energy_above_hull_meV_per_atom": 11, "magnetic_order": "none"}, "run_times": {"this_property": ["r²SCAN+rVV10 single point with band energies, 6 runs (12 atoms, 80 k-points): from 10 s (bands at 48 k-points) to 48 s (bands at 183 k-points) on 16 vCPUs (Intel Xeon), summing to 2.8 min.", "r²SCAN+rVV10 single point with band energies (12 atoms, 80 k-points, bands at 1 k-point): 21 s on 4 vCPUs (Intel Xeon).", "BoltzTraP2, band interpolation and Boltzmann transport (12 atoms, 4 bands, 503 irreducible k-points): 26 s on 4 vCPUs (Intel Xeon).", "Together these used 47 vCPU-minutes."]}}